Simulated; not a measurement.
{"material": "amorphous In₂O₃", "defect": "Hf in place of In", "method": "These results are calculated by density functional theory, in the hybrid HSE06 unless a key names another functional. The film is modelled by 6 periodic cells, with no surface, which were chosen from 8 for a low energy and a wide gap. First the learned potential PET-MAD-S 1.6 quenched them from the melt at about 60 K/ps, with springs to keep hot anions from pairing. r²SCAN then aged each by keeping whichever of over 100 local disturbances lowered it, and r²SCAN+rVV10 relaxed it to zero stress. Plain r²SCAN then relaxed its atoms once more. Each site is a random In atom of a cell. The film only relaxes about the defect, and isn't melted or annealed with it, so an impurity that was there during growth may be bonded otherwise. Our plane-wave PAW DFT code relaxed each charge at fixed volume and spin, first in r²SCAN (500 eV) from distorted starts and from the neighbouring charges' structures, and then in HSE06 (450 eV) from the best of those, at the k-point (¼, ¼, ¼), with Γ too for the band edges. Spin–orbit coupling and zero-point motion are left out. Charged cells have Kumagai and Oba's correction, and vertical levels that of Gake et al., both in our own code, with the film's dielectric constants from perturbation theory in r²SCAN, at Γ in one to three of its cells.", "known_error": "In our tests, mostly on vacancies, H and main-group guests in oxides and nitrides, a site's thermodynamic level in HSE06 moved by 0.05 eV in VASP at the same structures (root mean square), by 0.2 in a cell four times as large, and by 0.2 with 60% more starts, which moved a mean of six sites by 0.1. Most hardly moved, and a few by 1 eV or more. Those starts moved HSE06's vertical levels by 0.4 eV, and formation energies in both HSE06 and r²SCAN by 0.2, apart from two sites in Si₃N₄. Where we compared them, HSE06's gaps of such cells lay from about 1.5 eV under measured ones (SiO₂ and AlN) to about 1 over (Nb₂O₅), so whether a level near an edge is in a real film's gap isn't settled.", "check_against_measurements": "In HSE06, eleven vertical levels in amorphous oxides were 0.9 eV from measured absorption, photoemission and detrapping energies (root mean square), which misses our bar of 0.6, though an absorption also has the attraction that these leave out. The error in a change was 1.2 eV, against 2.1 for predicting none. HSE06's thermodynamic levels in two silicate glasses failed against redox potentials in melts: under 80% of pairs were in order, and changes were worse than predicting none. A melt compensates each charge and these cells don't, and the errors follow the defect's charge, by about 1 eV for each unit.", "definitions": "A level is the Fermi level at which two relaxed charges are equal in energy, whatever barrier lies between them. A vertical level keeps the atoms of its first charge, and has no attraction between electron and hole. Each method's edges are its own highest filled and lowest empty levels of the same cell with nothing added. They can be tail states, and they and the film's own traps can lie on the miscoordinated atoms that a fast quench leaves. U is the level at which a charge gains an electron less that at which it loses one. It is given only at sites where every carrier is on or beside the defect, and the spin on the Hf changes in both steps with no bond between anions made or broken, so its mean needn't be the difference of the mean levels. A carrier counts as spread if under about half of it lies in a sphere of 15 atoms' volume. So small a cell can't hold a shallow, hydrogen-like state. A state with no unpaired electron is spin-restricted. Each method has its own state of each charge, which is the lowest that it found, except that one with a spread carrier has to be 0.7 eV lower to count, and one with a carrier trapped elsewhere 0.5 eV. Charges that weren't tried can be lower, as the film itself can trap further carriers. A bond is any contact within 0.45 Å of the covalent radii's sum that no third atom bridges at over 80°. Formation energies have the Fermi level at the method's own valence edge, and exchange atoms with hcp Hf and tetragonal In. They leave out what the glass itself gained, where undoing the defect shows a gain. If the Hf held all the change, its formal valence would be the charge plus 3. An atom's spin or share is that in its Voronoi cell.", "charges_tried": ["+1", "0", "−1"], "site": "1 of 6", "place_angstrom": [0.84, 10.87, 4.02], "bonds_of_the_In_that_was_there_in_r2scan": "O at 2.02, O at 2.04, O at 2.20, O at 2.20, O at 2.26 Å", "the_host_cells_atoms_by_number_of_bonds_in_r2scan": {"In": {"5": 13, "6": 28, "7": 1}, "O": {"3": 12, "4": 51}}, "structure_before_relaxing_made_from_the_r2scan_host": {"lattice_angstrom": [[11.032, 0.12, -0.12], [0.121, 11.403, -0.137], [-0.122, -0.139, 10.785]], "positions_angstrom": {"In1": [1.84, 6.7, 9.29], "In2": [9.65, 4.87, 6.31], "In3": [7.88, 2.33, 7.94], "In4": [6.54, 10.0, 7.52], "In5": [6.27, 4.1, 5.9], "In6": [9.14, 10.82, 5.7], "In7": [10.49, 5.0, 2.98], "In8": [1.48, 9.78, 8.03], "In9": [4.71, 3.44, 9.56], "In10": [9.07, 2.32, 4.21], "In11": [7.63, 8.54, 10.56], "In12": [1.3, 7.07, 5.53], "In13": [3.9, 9.38, 10.35], "In14": [7.4, 5.58, 8.67], "In15": [5.98, 8.79, 2.44], "In16": [9.4, 11.39, 9.0], "In17": [10.43, 6.89, 0.0], "In18": [6.09, 0.4, -0.04], "In19": [8.51, 10.86, 2.52], "In20": [4.2, 5.75, 4.13], "In21": [5.63, 0.68, 4.68], "In22": [3.38, 11.33, 2.55], "In23": [8.11, 2.72, 0.98], "In24": [10.73, 3.53, 9.24], "In25": [0.56, 1.65, 6.93], "In26": [2.47, 4.25, 6.71], "In27": [9.64, 7.98, 3.02], "In28": [0.61, 9.61, 0.47], "In29": [5.18, 3.11, 2.17], "In30": [4.46, 6.92, 7.6], "In31": [0.08, 1.75, 1.26], "In32": [7.37, 5.61, 2.56], "In33": [3.83, 9.44, 5.34], "In34": [2.07, 2.82, 3.87], "In35": [2.38, 7.63, 2.38], "In36": [2.73, 0.99, 10.05], "In37": [7.23, 7.51, 5.22], "In38": [3.84, 1.33, 7.13], "In39": [9.63, 8.28, 7.76], "In40": [2.28, 4.39, 0.65], "In41": [5.04, 6.34, 0.45], "O42": [11.32, 8.32, 9.04], "O43": [1.25, 2.34, 10.48], "O44": [8.19, 3.18, 5.94], "O45": [7.68, 1.35, 9.94], "O46": [2.03, 0.44, 7.96], "O47": [2.35, 4.81, 4.66], "O48": [10.49, 6.82, 6.45], "O49": [4.59, 5.3, 6.25], "O50": [3.22, 8.25, 8.75], "O51": [1.77, 9.74, 2.3], "O52": [2.76, 11.08, 4.61], "O53": [3.21, 3.07, 8.21], "O54": [5.43, 2.2, 6.05], "O55": [7.74, 0.29, 7.35], "O56": [4.25, 8.27, 1.21], "O57": [9.4, 1.28, 2.34], "O58": [3.17, 7.62, 4.33], "O59": [4.07, -0.02, 0.77], "O60": [2.27, 2.23, 5.83], "O61": [5.77, 9.8, 9.49], "O62": [5.76, 6.7, 9.25], "O63": [0.51, 6.91, 3.53], "O64": [2.31, 6.27, 7.27], "O65": [6.32, 3.76, 8.32], "O66": [4.71, 1.2, 9.24], "O67": [3.56, 5.47, -0.8], "O68": [9.75, 8.83, 0.98], "O69": [7.11, 10.25, 1.09], "O70": [8.75, 7.01, 9.4], "O71": [9.45, 6.16, 1.63], "O72": [8.15, 9.0, 6.35], "O73": [1.39, 7.55, 0.58], "O74": [6.29, 4.51, 0.84], "O75": [9.89, 3.36, 0.29], "O76": [3.86, 2.96, 0.55], "O77": [7.71, 0.51, 4.41], "O78": [5.44, 8.33, 6.4], "O79": [8.49, 3.82, 2.78], "O80": [10.48, 10.32, 7.35], "O81": [6.51, 1.6, 1.68], "O82": [0.45, 3.77, 7.38], "O83": [7.8, 9.0, 3.48], "O84": [1.85, 9.01, 6.16], "O85": [5.81, 4.33, 3.77], "O86": [10.61, 3.81, 4.65], "O87": [10.48, 0.92, 5.24], "O88": [7.49, 5.86, 6.55], "O89": [0.61, 5.17, 10.15], "O90": [10.02, 1.73, 8.23], "O91": [4.06, 1.83, 3.42], "O92": [5.01, 10.98, 6.34], "O93": [8.71, 6.36, 4.12], "O94": [8.34, 9.6, 8.96], "O95": [6.86, 7.3, 1.11], "O96": [2.03, 10.34, 10.03], "O97": [5.9, 6.99, 3.65], "O98": [10.11, 9.96, 3.85], "O99": [1.35, 1.07, 2.79], "O100": [1.04, 3.75, 2.24], "O101": [5.05, 10.3, 3.54], "O102": [3.52, 5.69, 2.01], "O103": [8.98, 4.29, 8.34], "O104": [10.66, 11.5, -0.05], "Hf105": [0.84, 10.87, 4.02]}}, "gap_in_hse06_ev": 2.2, "gap_in_r2scan_ev": 1.18, "levels": [{"charges": "+1/0", "above_valence_edge_in_hse06_ev": null, "below_conduction_edge_in_hse06_ev": null, "notes_on_hse06": ["Here there is no value, as a carrier is spread over the cell at charge 0."]}, {"charges": "0/−1", "above_valence_edge_in_hse06_ev": null, "below_conduction_edge_in_hse06_ev": null, "notes_on_hse06": ["Here there is no value, as a carrier is spread over the cell at charge 0 and −1."]}], "states_in_hse06": [{"charge": "+1", "unpaired_electrons": 0, "lowest_of_the_charges_tried_at_fermi_levels": "throughout the gap", "formation_energy_in_r2scan_ev": -7.08, "correction_included_in_hse06_ev": 0.21, "bonds_of_the_added_Hf": "O at 1.96, O at 2.04, O at 2.09, O at 2.13, O at 2.15, O at 2.32 Å", "unpaired_electrons_tried_in_either_method": [0], "starts": {"HSE06": 1, "r²SCAN": 6}, "largest_force_ev_per_angstrom": 0.006, "relaxed_positions_of_atoms_that_moved_over_0.15_angstrom": {"In21": [5.75, 0.64, 4.81], "In22": [3.48, 11.42, 2.64], "In23": [7.97, 2.99, 0.7], "In34": [1.68, 3.03, 4.0], "O47": [2.29, 4.94, 4.74], "O51": [1.54, 9.82, 2.24], "O52": [2.47, 10.93, 4.51], "O54": [5.63, 2.18, 6.23], "O57": [9.89, 0.89, 2.63], "O81": [6.68, 1.63, 1.59], "O84": [2.01, 8.88, 6.31], "O91": [4.38, 1.66, 3.56], "O98": [10.22, 9.86, 3.96], "O99": [1.49, 1.24, 2.75], "Hf105": [0.7, 11.05, 3.7]}}, {"charge": "0", "unpaired_electrons": 1, "carriers": "some spread over the cell", "bonds_of_the_added_Hf": "O at 1.96, O at 2.03, O at 2.09, O at 2.13, O at 2.15, O at 2.31 Å", "atoms_with_most_spin": [{"atom": "In9", "spin": 0.02, "from_the_added_atom_angstrom": 7.7, "bonds": "O at 2.04, O at 2.05, O at 2.14, O at 2.25, O at 2.28 Å"}], "unpaired_electrons_tried_in_either_method": [1], "starts": {"HSE06": 2, "r²SCAN": 9}, "largest_force_ev_per_angstrom": 0.006, "relaxed_positions_of_atoms_that_moved_over_0.15_angstrom": {"In21": [5.76, 0.64, 4.81], "In22": [3.48, 11.42, 2.64], "In23": [7.96, 2.99, 0.69], "In34": [1.69, 3.02, 3.99], "O47": [2.29, 4.93, 4.74], "O51": [1.54, 9.81, 2.24], "O52": [2.47, 10.93, 4.51], "O54": [5.63, 2.17, 6.23], "O57": [9.9, 0.88, 2.63], "O81": [6.69, 1.63, 1.59], "O84": [2.0, 8.88, 6.31], "O91": [4.37, 1.66, 3.56], "O98": [10.23, 9.85, 3.96], "O99": [1.49, 1.23, 2.74], "Hf105": [0.7, 11.05, 3.69]}}, {"charge": "−1", "unpaired_electrons": 0, "carriers": "some spread over the cell", "bonds_of_the_added_Hf": "O at 1.97, O at 2.00, O at 2.12, O at 2.15, O at 2.16, O at 2.28 Å", "other_minima": [{"uncorrected_energy_over_this_in_hse06_ev": 0.09, "unpaired_electrons": 0}], "unpaired_electrons_tried_in_either_method": [0, 2], "starts": {"HSE06": 2, "r²SCAN": 13}, "largest_force_ev_per_angstrom": 0.014, "relaxed_positions_of_atoms_that_moved_over_0.15_angstrom": {"In12": [1.24, 7.22, 5.56], "In19": [8.2, 11.16, 2.35], "In23": [7.99, 2.99, 0.72], "In28": [0.54, 9.55, 0.35], "In29": [5.31, 3.03, 2.2], "In34": [2.23, 2.79, 3.8], "O47": [2.47, 4.73, 4.59], "O51": [1.53, 9.77, 2.24], "O52": [2.46, 10.93, 4.47], "O57": [9.88, 0.82, 2.65], "O61": [5.62, 9.96, 9.34], "O69": [7.0, 10.22, 0.96], "O79": [8.52, 3.67, 2.71], "O81": [6.74, 1.52, 1.66], "O83": [7.89, 9.27, 3.35], "O84": [2.03, 8.96, 6.35], "O98": [10.44, 9.68, 4.22], "O99": [1.49, 1.11, 2.66], "Hf105": [0.64, 11.0, 3.72]}}]}